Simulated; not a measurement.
{"formula": "HfCuAu", "space_group": "P4/mmm", "property": "magnetic ordering temperature, exchange couplings and magnons", "method": {"name": "r²SCAN linear response, with a classical Monte Carlo", "program": "The DFT code and UppASD 6.0.2"}, "notes": ["The spins are turned slightly, with all the electrons free to relax, and the energy is mapped on E = −Σ J e·e over pairs of unit vectors, so a positive J favours parallel spins.", "The model leaves out anisotropy, which can hold a collinear order against a small gain.", "The Curie–Weiss temperature is much rougher than an ordering temperature, and can have the wrong sign where couplings compete.", "A coupling's neighbours are the number of such pairs that an atom of its first site has, on average.", "An element's sites are numbered as they come in the structure.", "The values leave out spin–orbit coupling."], "caution": "Some of these results are doubtful; see the notes after them.", "values": {"curie_temperature_K": null, "mean_field_temperature_K": null, "curie_weiss_temperature_K": 93, "model_keeps_the_order": false, "magnon_bandwidth_meV": null, "mean_spins_with_what_they_induce_μB": {"Hf1": 0.28, "Hf2": 0.29}, "chief_couplings": [{"pair": "Hf1–Hf1", "distance_Å": 3.4, "neighbours": 4, "spins": "parallel", "J_meV": 4.99}, {"pair": "Hf1–Hf1", "distance_Å": 4.81, "neighbours": 4, "spins": "parallel", "J_meV": 0.95}, {"pair": "Hf1–Hf1", "distance_Å": 6.81, "neighbours": 4, "spins": "parallel", "J_meV": 0.4}, {"pair": "Hf2–Hf2", "distance_Å": 3.4, "neighbours": 4, "spins": "parallel", "J_meV": 4.18}, {"pair": "Hf2–Hf2", "distance_Å": 4.81, "neighbours": 4, "spins": "parallel", "J_meV": 0.88}, {"pair": "Hf1–Hf2", "distance_Å": 4.94, "neighbours": 8, "spins": "opposed", "J_meV": -0.41}, {"pair": "Hf1–Hf2", "distance_Å": 8.41, "neighbours": 8, "spins": "opposed", "J_meV": 0.22}]}, "structure": {"cell": {"a": 3.404, "c": 8.638}, "sites": [["Hf", "1a", 0, 0, 0], ["Hf", "1d", 0.5, 0.5, 0.5], ["Cu", "2g", 0, 0, 0.3375], ["Au", "2h", 0.5, 0.5, 0.1804]], "relaxed_in": "r²SCAN", "starting_structure": "a calculated one from the Open Quantum Materials Database"}, "ground_state": {"method": "r²SCAN", "program": "dft", "energy_above_hull_meV_per_atom": 66, "magnetic_order": "ferrimagnetic", "kind_of_order_is_decided_in_this_method": false}, "notes_on_the_results": {"notes": ["No d or f shell in it has a moment of over 0.25 μB, so the model takes the atoms with the largest moments for its spins. Such moments needn't act as rigid spins, so its temperatures may be far off.", "In this calculation it is a metal.", "All of one atom's couplings add up to: Hf1 +26.9, Hf2 +22.7 meV. In such a sum each counts as positive where it favours this order. The model fades them out between 12 and 24 Å, and each sum is of the faded ones, though the chief couplings are given whole. In the model, parallel spins lie 0.34 meV per spin above this order, with the structure held.", "Cooled in UppASD, the model ends in another collinear order, 0.24 meV per spin below this order. That gain is 1.9% of the cooled state's energy. In that state the Hf1–Hf2 pairs at 4.94 Å that are opposed in this order have a mean cosine of 0.00, and the Hf1–Hf2 pairs at 8.41 Å that are opposed in this order have a mean cosine of 0.00.", "In a classical Monte Carlo (UppASD) the cooled state orders at 65 K, against 105 K in mean field. Since that state isn't the collinear order that was calculated, neither of its temperatures is given as a value. Couplings from small turns may not hold so far from the calculated order, so they suggest only that turning some spins would lower it. In one direction its order has next to no stiffness, since its layers or chains are hardly coupled or since couplings cancel, and a lone layer or chain of such spins never quite orders. So the Monte Carlo's figure is only an estimate: the temperature at which the order spreads across the finite sample that was simulated, or across one of its layers. Whether and where the real crystal orders would depend on its anisotropy and on quantum fluctuations, which are left out. In a ferrimagnet the Curie–Weiss temperature describes only the susceptibility far above the transition, and says little about the transition itself.", "The response is on a k-mesh of 1,000 points, with a smearing of 0.1 eV.", "A metal's distant couplings converge slowly. In our test on 142 metals of up to 16 atoms, by the force theorem, a k-mesh 1.5 times as fine, with the couplings faded out by 36 Å, changed the mean-field temperature by a median 1%. It changed those stiffnesses and magnon speeds that we would give as values by a median 3%, and one in ten by over 14%, and it reversed the order's stability against small turns in 9 of the metals.", "The remaining notes are on the crystal's structure and ground state.", "The magnetic order is undecided, since a rougher run with opposed spins, which are slight within the atomic spheres, ended near or below parallel spins and wasn't followed up. DFT often gives a metal weak moments that the real one lacks, so this one's may not be real."]}, "run_times": {"this_property": ["r²SCAN single point (6 atoms, 144 k-points, spin-polarised, light settings): 10 s on 4 vCPUs (Intel Xeon).", "r²SCAN single point with exchange couplings (6 atoms, 1,000 k-points, spin-polarised): 12 min on 8 vCPUs (Intel Xeon).", "UppASD, classical Heisenberg Monte Carlo temperature scan with the model's ground state (2 spins and 1,144 couplings per cell, supercells of some thousands of spins): 24 min on 2 vCPUs (AMD EPYC).", "Together these used 2.4 vCPU-hours."]}}